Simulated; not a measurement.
{"formula": "SrCuF6", "space_group": "R-3m", "property": "magnetic moments under pressure", "method": {"name": "r²SCAN, from cells of slightly less and more volume with the shape and atoms relaxed, at 0 K", "program": "dft", "known_error": "In our tests of r²SCAN on three strongly magnetic metals, the net moment's fall with pressure was within 12% of the measured one in two of them, but three times too small in YFe₂, and in 29 crystals whose d ln m/d ln V was 1 or more, another meta-GGA found no magnetic order in half, and typically differed by a factor of two in the rest."}, "notes": ["The remaining notes are on the crystal's structure and ground state.", "Without a U, r²SCAN can turn an insulating oxide or halide with moments into a metal.", "r²SCAN can give a metal moments that are too large, or that the real one lacks, and can choose the wrong order."], "caution": "Some of these results are doubtful; see the notes after them.", "values": {"log_moment_slope_with_log_volume": 0.0, "hydrostatic_bulk_modulus_GPa": 65.5}, "structure": {"cell": {"a": 7.162, "c": 6.618}, "sites": [["Sr", "3a", 0, 0, 0], ["Cu", "3b", 0, 0, 0.5], ["F", "18h", 0.1162, 0.8838, 0.6682]], "relaxed_in": "r²SCAN", "starting_structure": "a calculated one from the Alexandria database"}, "ground_state": {"method": "r²SCAN", "program": "dft", "energy_above_hull_meV_per_atom": 0, "magnetic_order": "ferromagnetic", "kind_of_order_is_decided_in_this_method": false}, "notes_on_the_results": {"notes": ["With 2% less and more volume (steps of 0.02 in ln V), and the shape and atoms relaxed, in the same magnetic order, the pressure changes by +1.40 and −1.22 GPa, which is a bulk modulus of 65.5 GPa. Each 1% of volume changes a by 0.40% and c by 0.21%.", "The integral of the spin density's size, which is 0.14 μB per atom, changes by 0.00% when squeezed and by −0.01% when stretched, so d ln m/d ln V is 0.00. The net moment doesn't change.", "Its elastic constants didn't settle whether the structure is mechanically stable, and these results are for it with its symmetry kept.", "The remaining notes are on the crystal's structure and ground state.", "The crystal's relaxation moved far from the starting structure.", "The crystal's relaxation began in space group R-3 with 8 atoms in the primitive cell, and ended within 0.03 Å of the higher symmetry of space group R-3m.", "The magnetic order is undecided, since the lowest states are too close to rank with confidence."]}, "run_times": {"this_property": ["r²SCAN relaxation in a fixed cell, 11 runs (8 atoms, 1,008 k-points, spin-polarised): from 24 s (1 step) to 68 s (4 steps) on 16 vCPUs (AMD EPYC), summing to 8.6 min."]}}